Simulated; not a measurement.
{"formula": "Li3YSe3", "space_group": "R-3", "property": "effective masses", "method": {"name": "r²SCAN without spin–orbit coupling or phonons, as the bare bands' conductivity masses, averaged over each edge's carriers at 300 K", "program": "The DFT code and BoltzTraP2 26.3.1", "known_error": "In our tests against HSE06 with spin–orbit coupling, r²SCAN's mean masses were 8% off for the electrons of 12 semiconductors and 13% off for the holes of nine, which were mostly too light."}, "notes": ["A carrier's mass is the harmonic mean over directions.", "The distance to the next band is the least at one k-point, among the states within 0.1 eV of the edge.", "Coordinates of k are in the reciprocal axes of the conventional cell.", "The remaining notes are on the crystal's structure and ground state.", "The gap in r²SCAN is typically 20 to 30% too narrow, by our tests."], "structure": {"cell": {"a": 7.294, "c": 20.163}, "sites": [["Li", "18f", 0.0091, 0.3069, 0.1212], ["Y", "6c", 0, 0, 0.3339], ["Se", "18f", 0.0042, 0.3635, 0.9171]], "relaxed_in": "r²SCAN", "starting_structure": "a calculated one from the Alexandria database"}, "values": {"electron_mass_mₑ": 1.2, "electron_masses_by_direction_mₑ": {"in the ab plane": 0.91, "along c": 4.2}, "electron_density_of_states_mass_mₑ": 3.9, "effective_density_of_conduction_states_at_300_K_per_cm3": 1.9e+20, "conduction_bottom_at": "zone-boundary point k = (0.5, 0, 0.5)", "distance_to_the_next_conduction_band_eV": 0.13, "hole_mass_mₑ": 0.72, "hole_masses_by_direction_mₑ": {"in the ab plane": 1.8, "along c": 0.33}, "hole_density_of_states_mass_mₑ": 0.98, "effective_density_of_valence_states_at_300_K_per_cm3": 2.4e+19, "valence_top_at": "Γ", "distance_to_the_next_valence_band_eV": 0.07}, "ground_state": {"method": "r²SCAN", "program": "dft", "energy_above_hull_meV_per_atom": 24, "magnetic_order": "none"}, "run_times": {"this_property": ["r²SCAN single point with band energies (14 atoms, 50 k-points, bands at 36 k-points): 21 s on 4 vCPUs (Intel Xeon).", "r²SCAN single point with band energies, 5 runs (14 atoms, 50 k-points): from 13 s (bands at 320 k-points) to 30 s (bands at 263 k-points) on 16 vCPUs, summing to 85 s.", "BoltzTraP2, band interpolation and Boltzmann transport (14 atoms, 6 bands, 610 irreducible k-points): 23 s on 4 vCPUs (AMD EPYC).", "Together these used 26 vCPU-minutes."]}}